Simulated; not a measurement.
{"formula": "Ti3NiGa2", "space_group": "P4/mmm", "property": "relaxed structure and formation energy", "method": {"name": "r²SCAN", "program": "dft", "known_error": "On magnetic metals in our tests, it missed measured formation enthalpies by 0.08 eV per atom and volumes by 2% on average. Its competing phases and elements may have used any of our builds. Put on one zero, their energies agreed within 0.13 meV per atom in nine of ten, but about one magnetic run in fifty ended in another state."}, "notes": ["A learned potential took the relaxation's first steps, and DFT finished it. No distortion of lower symmetry was looked for, except any that an order of spins or orbitals brings, so the crystal may be unstable against one.", "The hull is built from a list of measured and predicted phases of these elements, in the same method. Most of those were relaxed by a learned potential and then loosely by DFT, which in a few left the potential's cell as it was.", "In our tests the cohesive energies of 22 transition metals missed by 0.4 eV per atom on average, and a compound carries its elements' errors in proportion.", "The states at the Fermi level are averaged over about 0.1 eV.", "A label such as Ti1 counts that element's sites, in the structure's order.", "The formation energy is relative to ω-Ti (lower in r²SCAN than its usual form), ferromagnetic fcc Ni and α-Ga.", "Our list of phases has no other structure of this formula, so none was compared."], "caution": "Some of these results are doubtful; see the notes after them.", "values": {"formation_energy_eV_per_atom": -0.459, "energy_above_hull_meV_per_atom": 72, "cohesive_energy_eV_per_atom": 4.52, "band_gap_eV": 0.0, "states_at_fermi_level_per_eV_per_atom": 0.68, "unenhanced_sommerfeld_coefficient_mJ_per_K2_per_mol_of_atoms": 1.59, "density_g_per_cm3": 6.41, "volume_Å3_per_atom": 14.75, "magnetic_order": "antiferromagnetic", "kind_of_order_is_decided_in_this_method": false, "net_moment_μB_per_formula_unit": 0.0, "dimensions_of_bonding": 3, "is_polar": false, "nearest_neighbours_Å": {"Ti–Ni": 2.62, "Ga–Ga": 2.78, "Ti–Ti": 2.78}, "neighbours": {"Ti1": "4 Ti at 2.78 Å and 8 Ga at 2.80 Å [cuboctahedron]", "Ti2": "4 Ni at 2.62 Å, 4 Ti at 2.78 Å and 4 Ga at 2.82 Å [cuboctahedron]", "Ni": "8 Ti at 2.62 Å and 4 Ni at 2.78 Å [cuboctahedron]", "Ga": "4 Ga at 2.78 Å and 8 Ti (4 at 2.80 and 4 at 2.82 Å) [cuboctahedron]"}, "shortest_distances_of_other_pairs_Å": {"Ni–Ga": 3.75}, "lowest_mixture_of_other_formulas": [{"formula": "Ti5Ga3", "space_group": "I4/mcm", "share_of_atoms": 0.533, "formation_energy_eV_per_atom": -0.507, "structure_is_from": "the Materials Project"}, {"formula": "TiNiGa", "space_group": "P-62m", "share_of_atoms": 0.3, "formation_energy_eV_per_atom": -0.58, "structure_is_from": "the Materials Project"}, {"formula": "Ti2Ni2Ga", "space_group": "P4_2/mnm", "share_of_atoms": 0.167, "formation_energy_eV_per_atom": -0.515, "structure_is_by_analogy": true}], "energy_above_that_mixture_meV_per_atom": 72}, "structure": {"cell": {"a": 2.775, "c": 11.493}, "sites": [["Ti", "1a", 0, 0, 0], ["Ti", "2g", 0, 0, 0.3492], ["Ni", "1d", 0.5, 0.5, 0.5], ["Ga", "2h", 0.5, 0.5, 0.1734]], "relaxed_in": "r²SCAN", "before_relaxation": {"source": "a calculated one from the Alexandria database", "space_group": "P4/mmm", "cell": {"a": 2.805, "c": 11.425}, "sites": [["Ti", "1a", 0, 0, 0], ["Ti", "2g", 0, 0, 0.3491], ["Ni", "1d", 0.5, 0.5, 0.5], ["Ga", "2h", 0.5, 0.5, 0.1746]]}}, "notes_on_the_results": {"notes": ["The magnetic order is undecided, since the lowest states are too close to rank with confidence. DFT often gives a metal weak moments that the real one lacks, so this one's may not be real."]}, "run_times": {"relaxation_and_ground_state": ["The learned potential PET-OMat, first guess at the structure, which DFT may not use (6 atoms): 9 s on 4 vCPUs (AMD EPYC).", "r²SCAN single point, 12 runs: from 8 s (6 atoms, 507 k-points, light settings) to 33 s (12 atoms, 196 k-points, spin-polarised, light settings) on 4 vCPUs (AMD EPYC), summing to 3.4 min.", "r²SCAN single point, 4 runs (spin-polarised): from 10 s (12 atoms, 648 k-points) to 26 s (24 atoms, 128 k-points, light settings) on 16 vCPUs (AMD EPYC), summing to 74 s.", "r²SCAN relaxation (6 atoms, 484 k-points, spin-polarised, 6 steps): 14 s on 16 vCPUs (AMD EPYC).", "r²SCAN single point, 6 runs (12 atoms, spin-polarised, light settings): from 72 s (200 k-points) to 4.5 min (196 k-points) on 4 vCPUs (AMD EPYC), summing to 16 min.", "r²SCAN single point (12 atoms, 200 k-points, spin-polarised, light settings): 27 s on 16 vCPUs (AMD EPYC).", "r²SCAN single point with band energies (12 atoms, 648 k-points, bands at 147 k-points, spin-polarised): 31 s on 16 vCPUs (AMD EPYC).", "Together these used 2.0 vCPU-hours."]}}